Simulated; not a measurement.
{"material": "amorphous SiO₂/largely crystalline HfO₂ with an oxide layer of 50% Tb and 50% Tm", "family": "dipole layers between amorphous silica and largely crystalline hafnia", "design": {"dopant": "Tb", "codopant": "Tm", "share": 50}, "added_cations_1e14_per_cm2": {"Tb": 3.63, "Tm": 3.63}, "method": "Learned potentials made this structure. NEP89 quenched the two films, and PET-MAD relaxed them, and then, with every mass set to 25 u, melted the middle of the stack at 5000 K, held it at 3200 K for 4.5 ps, cooled it to 1400 K in 9 ps and then to 100 K, and relaxed it. r²SCAN in our DFT code at 500 eV (PAW, Γ point, dipole correction) then relaxed it for up to 12 steps, towards 0.12 eV/Å. Atoms tagged 0 stayed where the potentials put them, and those tagged 2 moved as one body. The undoped stacks' and crystalline oxides' values were calculated beforehand in our DFT code, with the same PAW files. A threshold shift is the vacuum step of a blank, which is the same stack with a layer of HfO₂, less this stack's. The learned potential is poor for open 4f shells, so it melted Y in place of Tb, and only the DFT relaxation tells the two apart. There Tb is trivalent, with its 4f electrons held in the core, so their levels are left out of the gap. The learned potential is poor for open 4f shells, so it melted Lu in place of Tm, and only the DFT relaxation tells the two apart. There Tm is trivalent, with its 4f electrons held in the core, so their levels are left out of the gap.", "check_against_measurements": "This method missed its check: for six elements, differences between mean shifts were 0.32 V off, where 0.25 was allowed and predicting no change gives 0.44. That supports a large change's direction, and not its size. The other quantities are unchecked. No measured shift was compared for Tb. No measured shift was compared for Tm.", "limits": "There is no silicon channel, gate metal or fixed charge, and the layer was put at the interface by hand. The potentials have no explicit long-range electrostatics. PET-MAD's energies favour large dipoles more than r²SCAN's do, so it probably exaggerates differences between layers. The slab's free faces can set its gap. The melt's height is fixed by an assumed volume for each oxide, which the added thickness mostly repeats.", "note": "This is one small glass. Its step scatters from glass to glass by 0.6 to 1.2 V, depending on the layer, so only the mean of many is a prediction. A state's shares are as our DFT code divides it among the atoms, and another division would give other shares.", "caution": "Some of these results are doubtful; see the notes after them.", "zero_of_the_shifts": "The blank only adds HfO₂ to HfO₂, which should shift nothing, yet its vacuum step lies 0.26 ± 0.05 V from that of the stack with no layer, for an unknown cause. So the zero of these shifts is unsure by about that much, and those from the blank were mostly more negative than the measured ones.", "threshold_shift_of_all_cells_V": {"mean": -0.295, "standard_error": 0.077, "cells": 128, "mean_from_the_stack_with_no_layer": -0.03}, "r2SCAN": {"vacuum_step_hafnia_less_silica_eV": -1.06, "slab_gap_eV": 3.432, "highest_filled_state_shares": {"O": 0.95, "Si": 0.04, "Hf": 0.0, "Tm": 0.01, "Tb": 0.0}, "lowest_empty_state_shares": {"O": 0.41, "Si": 0.0, "Hf": 0.54, "Tm": 0.04, "Tb": 0.0}, "threshold_shift_V": 0.606, "largest_force_left_eV_per_angstrom": 0.094, "dopants": {"Tb": {"effective_coordination_number": 5.08, "oxygen_bond_angstrom": 2.271, "share_of_its_oxygens_on_Si": 0.53, "share_of_its_oxygens_on_Hf": 0.53}, "Tm": {"effective_coordination_number": 4.98, "oxygen_bond_angstrom": 2.187, "share_of_its_oxygens_on_Si": 0.4, "share_of_its_oxygens_on_Hf": 0.7}}, "Si_O_Si_bridges": 40, "oxygens_on_one_Si": 16, "O_O_bonds": 0}, "structure_from_the_learned_potentials": {"cell_angstrom": [10.5, 10.5, 30.0], "elements": "O O Si Si Si O O O Si O O Si O O Si O Si O Si Si O O O O O Si O Si O O O O Si O Si Si O O Si O O O O Si O O O O O O Si O O Si O O O O O O Si O Si O Si Si O O O Si Si O O O O O O O Hf O O Hf O Hf O Hf Hf O Hf O Hf Hf O O Hf O O O Hf O O O O O O Hf O O Hf O O Hf O O Hf O Hf O Hf O Hf Hf Hf O Hf O Hf O O O Hf O O O O O O O O O Hf O O Hf O O O Tm Tb O O Tb Tm Tb O O Tb O O O Tm Tm O O", "tags": "11100011100110011011101000011110000000100010011110101111001111101011100022111121112122111221121122212221122111211111211112212211121212112211111211111111111111111111", "positions_angstrom": [[6.164, 1.257, 11.279], [9.67, 0.916, 10.829], [0.935, 6.51, 11.353], [5.177, 0.056, 7.219], [10.236, 8.836, 7.605], [8.065, 0.122, 8.918], [7.554, 5.055, 11.676], [1.399, 2.18, 10.631], [7.633, 7.794, 14.654], [1.141, 4.42, 7.998], [4.697, 5.555, 6.038], [10.159, 2.708, 14.484], [6.161, 1.135, 15.665], [2.021, 5.082, 5.634], [1.091, 3.98, 6.432], [3.35, 8.149, 11.856], [3.724, 6.579, 12.018], [6.965, 6.523, 7.182], [9.107, 10.088, 10.066], [4.75, 4.752, 9.854], [1.159, 6.403, 9.742], [5.476, 10.496, 8.782], [8.322, 6.383, 9.722], [4.266, 1.364, 6.82], [8.49, 2.088, 7.189], [3.159, 6.142, 6.164], [2.283, 10.496, 5.848], [5.305, 0.159, 10.39], [9.552, 3.582, 10.59], [4.812, 4.652, 15.866], [3.171, 4.562, 9.574], [9.384, 10.019, 6.809], [2.674, 8.983, 6.362], [4.204, 9.258, 6.94], [2.622, 1.268, 6.832], [8.585, 3.684, 6.846], [8.774, 4.814, 8.026], [2.877, 6.382, 7.751], [2.307, 0.963, 10.022], [6.706, 0.15, 6.613], [2.934, 7.616, 5.48], [1.292, 8.655, 7.194], [1.798, 10.05, 10.648], [8.154, 0.487, 7.34], [1.854, 2.555, 6.254], [8.437, 9.087, 11.084], [3.851, 0.946, 10.432], [7.173, 9.342, 14.776], [5.294, 3.619, 10.806], [9.471, 7.399, 7.412], [2.615, 9.803, 14.75], [7.084, 4.106, 6.255], [5.583, 9.205, 10.978], [10.388, 2.297, 11.258], [3.487, 0.591, 15.209], [0.01, 2.44, 12.892], [10.009, 3.853, 5.999], [5.543, 4.683, 8.402], [0.794, 8.017, 11.888], [10.047, 5.803, 11.704], [8.886, 5.073, 10.828], [6.315, 3.137, 13.303], [2.014, 9.081, 11.9], [2.164, 1.002, 8.392], [5.446, 2.536, 12.012], [2.068, 5.464, 8.815], [0.929, 2.853, 15.58], [1.476, 9.563, 15.897], [9.539, 9.584, 16.884], [8.352, 6.4, 8.044], [6.032, 5.204, 6.928], [10.206, 9.215, 9.186], [9.334, 3.298, 22.875], [1.828, 10.159, 22.256], [7.551, 10.377, 20.201], [1.342, 2.424, 18.443], [6.468, 6.904, 15.519], [7.366, 7.178, 13.198], [3.271, 8.559, 22.705], [4.081, 2.234, 12.811], [0.637, 5.082, 18.638], [1.244, 6.731, 20.152], [9.912, 8.643, 24.52], [5.956, 3.725, 21.514], [1.859, 1.564, 24.181], [3.04, 1.523, 22.518], [8.821, 9.02, 18.767], [4.945, 5.615, 21.665], [6.507, 7.149, 17.562], [4.088, 3.341, 22.671], [8.645, 1.38, 22.67], [3.424, 8.76, 18.794], [9.302, 3.422, 19.147], [6.769, 4.715, 23.416], [5.856, 10.369, 21.458], [2.311, 5.009, 20.59], [9.725, 6.993, 22.634], [7.171, 7.706, 24.446], [5.896, 6.579, 23.495], [5.254, 6.054, 18.884], [9.839, 10.134, 22.38], [1.463, 3.515, 22.382], [1.94, 8.611, 24.335], [6.854, 1.974, 21.91], [1.91, 7.504, 18.379], [0.585, 6.885, 24.095], [1.682, 6.775, 22.396], [1.959, 1.763, 20.737], [5.858, 7.108, 20.539], [7.949, 1.496, 17.57], [1.851, 4.99, 24.404], [8.101, 1.813, 19.452], [9.588, 7.155, 18.135], [2.193, 6.052, 15.914], [7.983, 0.302, 15.978], [9.77, 1.744, 20.983], [8.678, 5.203, 22.636], [7.349, 6.99, 22.016], [0.712, 3.535, 20.246], [7.454, 5.27, 17.637], [0.506, 0.021, 20.579], [2.982, 5.136, 22.696], [0.471, 3.347, 24.076], [7.55, 7.342, 19.424], [8.341, 8.502, 23.041], [9.854, 1.382, 24.363], [3.254, 1.487, 19.034], [6.269, 2.944, 19.562], [10.397, 8.593, 20.197], [7.338, 10.296, 23.039], [4.051, 6.52, 15.384], [9.875, 5.173, 24.416], [1.985, 10.267, 19.072], [5.355, 8.351, 22.258], [7.55, 4.795, 20.825], [2.938, 8.032, 20.705], [3.9, 6.726, 23.756], [4.266, 10.483, 22.943], [5.246, 8.914, 19.858], [4.143, 0.034, 17.91], [8.893, 5.412, 19.097], [9.074, 7.341, 15.196], [3.704, 8.576, 14.839], [0.646, 10.232, 23.969], [2.274, 5.814, 11.978], [10.1, 5.31, 20.873], [3.715, 3.083, 17.841], [1.853, 4.133, 17.095], [4.66, 2.481, 14.796], [4.417, 6.21, 13.425], [9.82, 0.37, 18.954], [7.425, 4.926, 13.814], [5.105, 9.821, 16.113], [0.383, 7.612, 16.428], [4.785, 6.18, 10.767], [9.524, 1.294, 15.14], [0.487, 0.811, 17.009], [4.561, 7.822, 17.151], [9.152, 3.946, 14.565], [1.964, 9.917, 13.283], [6.976, 7.705, 11.217], [5.597, 4.135, 17.929], [7.072, 9.118, 17.426], [4.454, 1.172, 20.676]]}, "structure_after_r2SCAN": {"cell_angstrom": [10.5, 10.5, 30.0], "elements": "O O Si Si Si O O O Si O O Si O O Si O Si O Si Si O O O O O Si O Si O O O O Si O Si Si O O Si O O O O Si O O O O O O Si O O Si O O O O O O Si O Si O Si Si O O O Si Si O O O O O O O Hf O O Hf O Hf O Hf Hf O Hf O Hf Hf O O Hf O O O Hf O O O O O O Hf O O Hf O O Hf O O Hf O Hf O Hf O Hf Hf Hf O Hf O Hf O O O Hf O O O O O O O O O Hf O O Hf O O O Tm Tb O O Tb Tm Tb O O Tb O O O Tm Tm O O", "tags": "11100011100110011011101000011110000000100010011110101111001111101011100022111121112122111221121122212221122111211111211112212211121212112211111211111111111111111111", "positions_angstrom": [[6.127, 1.275, 11.277], [9.659, 0.912, 10.826], [0.901, 6.501, 11.33], [5.177, 0.056, 7.219], [10.236, 8.836, 7.605], [8.065, 0.122, 8.918], [7.526, 5.026, 11.638], [1.374, 2.189, 10.603], [7.543, 7.873, 14.508], [1.141, 4.42, 7.998], [4.697, 5.555, 6.038], [10.078, 2.788, 14.392], [6.067, 1.198, 15.534], [2.021, 5.082, 5.634], [1.091, 3.98, 6.432], [3.279, 8.161, 11.751], [3.687, 6.607, 11.941], [6.965, 6.523, 7.182], [9.103, 10.085, 10.061], [4.732, 4.756, 9.831], [1.148, 6.412, 9.724], [5.476, 10.496, 8.782], [8.323, 6.387, 9.709], [4.266, 1.364, 6.82], [8.49, 2.088, 7.189], [3.159, 6.142, 6.164], [2.283, 10.496, 5.848], [5.274, 0.18, 10.386], [9.52, 3.576, 10.502], [4.741, 4.761, 15.758], [3.154, 4.55, 9.572], [9.384, 10.019, 6.809], [2.674, 8.983, 6.362], [4.204, 9.258, 6.94], [2.622, 1.268, 6.832], [8.585, 3.684, 6.846], [8.774, 4.814, 8.026], [2.877, 6.382, 7.751], [2.282, 0.974, 10.008], [6.706, 0.15, 6.613], [2.934, 7.616, 5.48], [1.292, 8.655, 7.194], [1.754, 10.045, 10.562], [8.154, 0.487, 7.34], [1.854, 2.555, 6.254], [8.406, 9.085, 11.06], [3.822, 0.956, 10.427], [7.086, 9.42, 14.621], [5.279, 3.632, 10.782], [9.471, 7.399, 7.412], [2.527, 9.858, 14.628], [7.084, 4.106, 6.255], [5.518, 9.232, 10.988], [10.358, 2.317, 11.201], [3.372, 0.644, 15.116], [-0.042, 2.534, 12.82], [10.009, 3.853, 5.999], [5.543, 4.683, 8.402], [0.73, 8.01, 11.859], [10.034, 5.759, 11.683], [8.861, 5.055, 10.801], [6.215, 3.168, 13.286], [1.942, 9.083, 11.814], [2.164, 1.002, 8.392], [5.383, 2.552, 11.988], [2.068, 5.464, 8.815], [0.853, 2.932, 15.467], [1.38, 9.605, 15.754], [9.444, 9.659, 16.724], [8.352, 6.4, 8.044], [6.032, 5.204, 6.928], [10.206, 9.215, 9.186], [9.247, 3.35, 22.703], [1.741, 10.21, 22.084], [7.477, 10.436, 20.051], [1.288, 2.517, 18.3], [6.369, 7.005, 15.377], [7.275, 7.218, 13.075], [3.184, 8.61, 22.533], [3.991, 2.27, 12.742], [0.536, 5.156, 18.459], [1.147, 6.789, 19.976], [9.826, 8.694, 24.348], [5.873, 3.77, 21.37], [1.772, 1.615, 24.009], [2.953, 1.574, 22.346], [8.737, 9.082, 18.6], [4.857, 5.67, 21.51], [6.423, 7.214, 17.412], [4.001, 3.392, 22.499], [8.558, 1.431, 22.499], [3.337, 8.816, 18.638], [9.22, 3.475, 18.976], [6.682, 4.766, 23.244], [5.768, 10.42, 21.292], [2.221, 5.056, 20.405], [9.638, 7.044, 22.462], [7.084, 7.757, 24.274], [5.809, 6.63, 23.323], [5.182, 6.087, 18.73], [9.752, 10.185, 22.208], [1.376, 3.566, 22.21], [1.853, 8.662, 24.163], [6.762, 2.025, 21.762], [1.835, 7.557, 18.212], [0.498, 6.936, 23.923], [1.595, 6.826, 22.224], [1.878, 1.809, 20.57], [5.78, 7.144, 20.379], [7.855, 1.564, 17.411], [1.764, 5.041, 24.232], [8.026, 1.874, 19.286], [9.509, 7.23, 17.98], [2.111, 6.115, 15.75], [7.909, 0.382, 15.814], [9.699, 1.808, 20.822], [8.592, 5.254, 22.464], [7.263, 7.042, 21.852], [0.621, 3.585, 20.083], [7.381, 5.333, 17.457], [0.425, 0.081, 20.415], [2.895, 5.186, 22.524], [0.384, 3.398, 23.904], [7.469, 7.392, 19.258], [8.254, 8.553, 22.869], [9.768, 1.433, 24.191], [3.184, 1.534, 18.864], [6.179, 2.985, 19.414], [10.323, 8.656, 20.033], [7.251, 10.347, 22.867], [3.964, 6.598, 15.262], [9.788, 5.224, 24.244], [1.893, 10.336, 18.886], [5.268, 8.402, 22.086], [7.462, 4.846, 20.65], [2.844, 8.1, 20.539], [3.814, 6.777, 23.584], [4.18, 10.534, 22.771], [5.171, 8.942, 19.679], [4.069, 0.077, 17.76], [8.816, 5.466, 18.919], [8.97, 7.41, 15.06], [3.616, 8.635, 14.695], [0.56, 10.283, 23.797], [2.246, 5.822, 11.963], [10.011, 5.371, 20.699], [3.672, 3.075, 17.601], [1.802, 4.207, 16.951], [4.512, 2.555, 14.752], [4.415, 6.263, 13.329], [9.731, 0.44, 18.798], [7.291, 4.982, 13.781], [5.04, 9.868, 15.957], [0.301, 7.655, 16.254], [4.752, 6.208, 10.696], [9.466, 1.356, 15.013], [0.424, 0.869, 16.864], [4.474, 7.871, 17.006], [9.042, 3.994, 14.514], [1.891, 9.973, 13.161], [6.914, 7.71, 11.098], [5.546, 4.182, 17.772], [6.986, 9.178, 17.274], [4.366, 1.218, 20.511]]}, "notes_on_the_results": {"known_limit": "Where our DFT code holds a lanthanide's 4f shell in the core, it uses pslibrary's PAW files with an added f projector. That projector was set by agreement with VASP, so a repeat in VASP isn't wholly independent. "}, "run_times": ["melt and quench of 2 cells with the learned potential PET-MAD, 64 runs (164 atoms): 1,967 to 5,433 s each on 4 vCPUs (AMD EPYC, Intel Xeon).", "r²SCAN relaxation in our DFT code, 128 runs (164 atoms): 155 to 978 s each on 16 vCPUs (AMD EPYC, Intel Xeon).", "HSE06 single point in our DFT code, 4 runs (164 atoms): 608 to 1,750 s each on 16 vCPUs (AMD EPYC, Intel Xeon)."]}